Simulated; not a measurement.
{"formula": "Mg(HSO4)2·H2O", "space_group": "P2_1/c", "property": "effective masses", "method": {"name": "r²SCAN+rVV10 without spin–orbit coupling or phonons, as the bare bands' conductivity masses, averaged over each edge's carriers at 300 K", "program": "The DFT code and BoltzTraP2 26.3.1", "known_error": "We have no test on bands as narrow as its holes', whose masses depend strongly on the functional, and whose real carriers often hop as small polarons, while in our tests the electrons' masses of 12 semiconductors were 8% off HSE06's."}, "notes": ["The layers lie in the ab plane.", "A carrier's mass is the harmonic mean over directions.", "The distance to the next band is the least at one k-point, among the states within 0.1 eV of the edge.", "Values are capped at 50 mₑ. A heavier mass is only rough, and the interpolation's noise can make it far too light.", "Coordinates of k are in the reciprocal axes of the conventional cell.", "The remaining notes are on the crystal's structure and ground state.", "The gap in r²SCAN+rVV10 is typically 20 to 30% too narrow, by our tests."], "caution": "The crystal's structure or ground state is in some doubt; see the notes after the results.", "structure": {"cell": {"a": 8.505, "b": 4.923, "c": 15.893, "beta": 110.31}, "sites": [["Mg", "4e", 0.2425, 0.2467, 0.4896], ["H", "4e", 0.1548, 0.0647, 0.235], ["H", "4e", 0.1943, 0.6108, 0.2466], ["H", "4e", 0.3076, 0.718, 0.8265], ["H", "4e", 0.4172, 0.7351, 0.7256], ["S", "4e", 0.001, 0.7448, 0.3879], ["S", "4e", 0.4711, 0.7409, 0.6036], ["O", "4e", 0.0424, 0.0306, 0.4054], ["O", "4e", 0.0922, 0.2413, 0.2166], ["O", "4e", 0.1168, 0.1405, 0.0725], ["O", "4e", 0.1493, 0.5732, 0.4064], ["O", "4e", 0.2603, 0.7228, 0.7612], ["O", "4e", 0.3208, 0.5953, 0.0657], ["O", "4e", 0.3813, 0.1438, 0.4102], ["O", "4e", 0.4449, 0.0433, 0.0759], ["O", "4e", 0.4807, 0.2493, 0.7928]], "relaxed_in": "r²SCAN+rVV10", "starting_structure": "a measured one from the Crystallography Open Database"}, "values": {"electron_mass_mₑ": 0.54, "electron_masses_by_direction_mₑ": {"along b": 0.52, "at 9° from the normal to the bc plane": 0.53, "at 9° from c": 0.57}, "electron_mass_within_layers_mₑ": 0.53, "electron_density_of_states_mass_mₑ": 0.53, "effective_density_of_conduction_states_at_300_K_per_cm3": 9.8e+18, "conduction_bottom_at": "Γ", "distance_to_the_next_conduction_band_eV": 0.49, "hole_mass_mₑ": 18, "hole_masses_by_direction_mₑ": {"along b": 9.6, "along a": 17, "normal to the ab plane": "over 50"}, "hole_mass_within_layers_mₑ": 12, "hole_density_of_states_mass_mₑ": 23, "effective_density_of_valence_states_at_300_K_per_cm3": 2.7e+21, "valence_top_at": "zone-boundary point k = (0.5, 0.5, 0)", "distance_to_the_next_valence_band_eV": 0.0}, "ground_state": {"method": "r²SCAN+rVV10", "program": "dft", "energy_above_hull_meV_per_atom": 0, "magnetic_order": "none"}, "notes_on_the_results": {"notes": ["The valence band comes within 0.02 eV of its top at Γ too.", "Holes, whose edge lies at the zone-boundary point k = (0.5, 0.5, 0): 9.56 mₑ along b, 16.9 along a and 370 normal to the ab plane, with a harmonic mean of 18.0. Within the layers the mass runs from 9.56 mₑ along b to 17.0 along a, with a harmonic mean of 12.2. Their band comes within 0.02 eV of that edge at Γ, where the gap counts as direct. Their density-of-states mass, with all bands and valleys, is 22.9 mₑ. Two bands meet at the edge, to within 5 meV.", "The remaining notes are on the crystal's structure and ground state.", "Learned potentials relaxed some other structures of this formula and put them higher, and DFT didn't calculate them, so one may still be lower."]}, "run_times": {"this_property": ["r²SCAN+rVV10 single point with band energies, 6 runs (64 atoms, 18 k-points): from 16 s (bands at 26 k-points) to 2.9 min (bands at 320 k-points) on 16 vCPUs (AMD EPYC), summing to 8.1 min.", "BoltzTraP2, band interpolation and Boltzmann transport (64 atoms, 18 bands, 393 irreducible k-points): 23 s on 4 vCPUs (AMD EPYC).", "Together these used 2.2 vCPU-hours."]}}